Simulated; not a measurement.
{"formula": "NaNiO2", "space_group": "C2/m", "property": "relaxed structure and ground state", "method": {"name": "PBE+D3", "program": "dft", "in_general": "The crystal is relaxed with density functional theory in a plane-wave PAW code, using PBE+D3, with spin. That is PBE, a GGA functional, with the D3(BJ) correction for dispersion forces. DFT starts from a learned potential's guess (PET-MAD or PET-OMat) where that lies near the starting structure, and from the starting structure too where the guess goes far. A few collinear magnetic orders are tried wherever a moment survives, and the relaxation keeps the starting symmetry unless such an order lowers it. All this is at 0 K, for perfectly ordered crystals, without zero-point energy, spin–orbit coupling or a Hubbard U.", "caveats": ["The ground state's runs didn't search the filling of the open d or f shell, so a state of lower energy, perhaps with a gap, may have been missed."]}, "values": {"volume_Å3_per_atom": 9.9, "density_g_per_cm3": 4.77, "formation_energy_eV_per_atom": -1.187, "band_gap_eV": 0.06, "least_direct_gap_eV": 0.47, "magnetic_order": "antiferromagnetic", "net_spin_moment_μB_per_formula_unit": 0.0, "largest_atomic_spin_moment_μB": 0.71}, "structure": {"cell": {"a": 5.392, "b": 2.842, "c": 5.535, "beta": 111.02}, "sites": [["Na", "2a", 0, 0, 0], ["Ni", "2d", 0, 0.5, 0.5], ["O", "4i", 0.2131, 0, 0.6968]], "relaxed_in": "PBE+D3", "starting_structure": "a measured one from the Crystallography Open Database", "before_relaxation": {"space_group": "C2/m", "cell": {"a": 5.33, "b": 2.86, "c": 5.59, "beta": 110.5}, "sites": [["Na", "2a", 0, 0, 0], ["Ni", "2d", 0, 0.5, 0.5], ["O", "4i", 0.222, 0, 0.705]]}}, "measured": ["Measured at an unlisted temperature: a = 5.330 Å, b = 2.860 Å, c = 5.590 Å and β = 110.50° (Dyer et al., Journal of the American Chemical Society 76, 1499, 1954; COD 4124638). The relaxed volume is 0.8% smaller. In the measured cell, the relaxed fractional coordinates put every atom within 0.06 Å of its measured place."], "notes_on_the_results": {"notes": ["Relaxed NaNiO₂: space group C2/m, 4 atoms in the primitive cell, 9.90 Å³ per atom, 4.77 g/cm³", "Neighbours: Na has 6 O (4 at 2.32 and 2 at 2.35 Å) [NaO₆ octahedron, angles 76 to 104°]. Ni has 6 O (4 at 1.90 and 2 at 2.19 Å) [NiO₆ octahedron, uneven bonds, angles 84 to 96°]. O has 3 Ni (2 at 1.90 and 1 at 2.19 Å, the nearest two 96° apart) and 3 Na (2 at 2.32 and 1 at 2.35 Å). The shortest Na–Na distance is 2.84 Å, Ni–Ni 2.84 Å and Na–Ni 3.09 Å.", "Formation energy: −1.187 eV per atom, from bcc Na (space group Im-3m), ferromagnetic fcc Ni (space group Fm-3m) and O₂ molecules.", "Magnetism: undecided, since the lowest states are too close to rank with confidence. One has a net moment of 1.0 μB per formula unit, and the results here are for another, which is antiferromagnetic, with no net moment. Spins are parallel out to 5.04 Å, and opposed in 2/3 of the Ni–Ni pairs at 5.40 Å and in all at 5.54 Å. The spins form alternating (001) layers, 5.2 Å apart. The moments within atomic spheres, whose radii are about 0.4 of each atom's shortest bond and so grow with it, are Ni ±0.71, O ±0.11 μB.", "This is the lowest state found from 13 collinear starts. On the structure relaxed from parallel spins, rougher runs with fewer k-points give the states these energies in meV per Ni, by the share of Ni–Ni pairs that are opposed: this order (none at 2.84 Å, none at 3.05 Å and 2/3 at 5.40 Å), −1.0; none at 2.84 Å, none at 3.05 Å and 1/3 at 5.40 Å, −0.5; none at 2.84 Å, half at 3.05 Å and 2/3 at 5.40 Å, −0.4; parallel, 0; all at 2.84 Å, half at 3.05 Å and 1/3 at 5.40 Å, +4.3. With the full k-points, and relaxed only where that promised a gain, this state lies 1.1 meV per Ni below parallel spins. Relaxing this order promised next to no gain, so its structure is the one to which the parallel start relaxed. The list leaves out further states, from +0.7 up.", "Band gap (PBE+D3): 0.06 eV, indirect. The least direct gap is 0.47 eV. That is in the zone of the magnetic cell, which is twice as large as the crystal's primitive cell and folds its bands."]}, "run_times": {"this_calculation": ["PBE+D3 single point, 16 runs: from 3 s (4 atoms, 240 k-points, spin-polarised) to 9 s (16 atoms, 120 k-points, spin-polarised, light settings) on 4 vCPUs (AMD EPYC), summing to 85 s.", "PBE+D3 single point, 4 runs (spin-polarised): from 5 s (16 atoms, 144 k-points, light settings) to 27 s (8 atoms, 2,880 k-points) on 16 vCPUs, summing to 55 s.", "PBE+D3 relaxation, 3 runs (4 atoms, spin-polarised, 6 steps): from 13 s (980 k-points) to 32 s (5,184 k-points) on 16 vCPUs, summing to 70 s.", "PBE+D3 single point with band energies, 3 runs (8 atoms, 2,880 k-points, spin-polarised): from 14 s (bands at 727 k-points) to 31 s (bands at 30 k-points) on 16 vCPUs (AMD EPYC), summing to 59 s.", "s-dftd3, D3 dispersion energies at several volumes (4 atoms): 1 s on 4 vCPUs (AMD EPYC).", "Together these used 55 vCPU-minutes."]}}